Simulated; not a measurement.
{"formula": "BaLa2Sc2O7", "space_group": "P4_2/mnm", "property": "self-trapping of a carrier as a small polaron", "of": {"carrier": "electron"}, "method": {"name": "r²SCAN supercell at one k-point, searched from several distortions in PBEsol, with the carrier's self-interaction avoided by taking its energy from an orbital of the distorted, neutral cell and its forces from a run with a twentieth of it, and corrected for the cell's size", "program": "VASP 6.6.1, with our DFT code for the permittivities, and pydefect 0.10.1 for the correction", "known_error": "In 34 cases in oxides and halides, of which only three were free holes, it agreed with measurement on whether a carrier traps itself."}, "notes": ["The remaining notes are on the crystal's structure and ground state.", "The gap in r²SCAN is typically 20 to 30% too narrow, by our tests."], "caution": "Some of these results are doubtful; see the notes after them.", "structure": {"cell": {"a": 5.824, "c": 20.663}, "sites": [["Ba", "4f", 0.2418, 0.2418, 0], ["La", "8j", 0.23, 0.23, 0.1836], ["Sc", "8j", 0.2443, 0.2443, 0.4007], ["O", "4e", 0, 0, 0.0942], ["O", "4e", 0, 0, 0.376], ["O", "4g", 0.2813, 0.7187, 0], ["O", "8h", 0, 0.5, 0.11], ["O", "8j", 0.305, 0.305, 0.2921]], "relaxed_in": "r²SCAN", "starting_structure": "a calculated one from the Materials Project"}, "values": {"trapping_energy_eV": null}, "ground_state": {"method": "r²SCAN", "program": "our DFT code", "energy_above_hull_meV_per_atom": 0, "magnetic_order": "none"}, "notes_on_the_results": {"notes": ["The supercell has 192 atoms, and its images lie 11.6 Å apart. In that cell, at one mean-value k-point, away from Γ, VASP relaxed three starting distortions with PBEsol, and then with r²SCAN the two lowest that stayed localised. In r²SCAN, at that k-point, the undistorted cell's lowest empty orbital is 62% on Sc and 36% on La, counting only what lies within spheres about the atoms, which would miss much of it if it is s-like. The electron's level is the energy of the lowest empty orbital of the distorted, neutral cell.", "The numbers below aren't settled, and the electron may not be trapped at all, since it is spread over many atoms, and bound only by the correction for the cell's size.", "The electron may trap itself, but gains only 0.06 eV over a free one at the conduction-band bottom, which is within this method's error. Its level lies 0.53 eV below that edge, and the distortion costs 0.47 eV of that. But little of this electron lies on any one atom. Beside defects, such electrons came out up to 1 eV deeper than in HSE06, so it may really be free. In this small cell the electron is on the verge of spreading out, so these numbers are for the lowest-energy structure in which it stayed localised. The true polaron may be a little wider, with a slightly different energy, and its level's depth is less certain than usual.", "10% of its orbital is on one Sc, with 38% in all on five more Sc and 7% on one La, up to 5.8 Å away. The first Sc's 6 bonds to O, of 2.07 to 2.29 Å, change by between −0.06 and +0.05 Å.", "These energies already include pydefect's correction for the cell's small size, mostly for the ions' polarisation beyond it. It lowers the electron's energy by 0.22 eV and deepens its level by 0.38 eV, but those parts depend on the supercell, and only the totals belong to the crystal. The correction uses a high-frequency permittivity of 4.4, and a static permittivity of 25.", "Other starting structures left the electron on and around one Sc (one with 6 O neighbours) but with another distortion, 0.08 eV higher (too little to tell which is truly lower). Much of the conduction-band bottom lies on La, whose 4f levels r²SCAN puts too low, so the result is less certain than usual.", "Hopping barrier: not settled, since at a hop's midpoint the carrier spreads too far for this cell to show whether it is still bound."]}, "run_times": {"this_property": ["Our DFT code, r²SCAN single point (48 atoms, 16 k-points): 43 s on 4 vCPUs (Intel Xeon).", "Our DFT code, r²SCAN DFPT Γ-point phonons, permittivity and Born charges with their ground state (48 atoms, 16 k-points, 16-point k-mesh for the field's response in a reduced basis): 25 min on 16 vCPUs (AMD EPYC).", "pydefect, finite-size charge corrections, 7 runs: 4 to 13 s each on 4 vCPUs (AMD EPYC), summing to 44 s."]}}